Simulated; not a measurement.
{"formula": "BaInGa3", "space_group": "I4mm", "property": "orbital make-up of the electronic states", "method": {"name": "r²SCAN, with Löwdin's projections of the states", "program": "our DFT code", "known_error": "In our tests on 61 crystals, our DFT code and VASP agreed within 0.05 eV on a centre and 1 point on a share nine times in ten, but another choice of orbitals often changes a share by 10 to 60% of itself, and typically moves a centre by 0.1 eV, or by 0.3 for an early metal's d and 0.7 for a metal's p."}, "notes": ["Our DFT code projects the states on free atoms' orbitals, made orthogonal by Löwdin's method, and our own script averages over energy, so counts and shares are approximate.", "A shell's centre is the mean energy of the middle 80% of its filled states, over all its element's atoms, and its marks are the means around their 10% and 90% points. Its count includes its share of the bonds, so a formally empty shell has one too.", "Energies are from the Fermi level, and states are counted down to −17 eV. A shell may have gaps between its marks, so its centre is a mean and needn't be a level. Weight in a distant band can pull a mark far out, and the centre too.", "Densities of states are of both spins, and are converged to about 5%, except beside narrow peaks and in dips. Those at the Fermi level are averaged over about 0.1 eV, so beside a steep edge they take in its tail.", "The rest of the states lies in shells that aren't named, such as most elements' outer s, or in no orbital, as between the atoms. Most metals' empty p shells aren't projected on, so their neighbours' counts and shares take in part of that weight.", "The empty d shell of Ba is projected on for the shares, and not for the counts.", "The d shell of Ba is wide enough to take in part of the neighbours' states, so its weight at the Fermi level can be too high.", "These states are calculated without spin–orbit coupling, which would split Ba 5p and In 5p."], "structure": {"cell": {"a": 4.708, "c": 11.041}, "sites": [["Ba", "2a", 0, 0, 0], ["In", "2a", 0, 0, 0.3766], ["Ga", "2a", 0, 0, 0.6252], ["Ga", "4b", 0, 0.5, 0.2404]], "relaxed_in": "r²SCAN", "starting_structure": "a calculated one from the Alexandria database"}, "values": {"filled_shells": {"Ba 5p": {"electrons_per_atom": 5.9, "centre_eV": -13.87, "lower_mark_eV": -14.0, "upper_mark_eV": -13.0}, "In 5s": {"electrons_per_atom": 1.1, "centre_eV": -5.97, "lower_mark_eV": -9.0, "upper_mark_eV": -2.6}, "In 5p": {"electrons_per_atom": 2.3, "centre_eV": -3.03, "lower_mark_eV": -8.5, "upper_mark_eV": -0.7}, "Ga 4s": {"electrons_per_atom": 1.2, "centre_eV": -6.22, "lower_mark_eV": -9.2, "upper_mark_eV": -2.2}, "Ga 4p": {"electrons_per_atom": 2.2, "centre_eV": -3.11, "lower_mark_eV": -8.4, "upper_mark_eV": -0.7}}, "states_at_the_fermi_level_per_eV_per_atom": 0.3, "mean_states_per_eV_per_atom_in_ranges_from_the_fermi_level": {"−1.5 to 0 eV": 0.41, "−0.3 to 0 eV": 0.26, "0 to 0.3 eV": 0.31, "0 to 1.5 eV": 0.36}, "shares_at_the_fermi_level_percent": {"Ga 4p": 52, "In 5p": 16, "Ba 5d": 15, "Ga 4s": 13, "In 5s": 1, "the rest": 3}, "states_at_the_fermi_level_per_eV_per_atom_of_its_element": {"Ba 5d": 0.23, "In 5s": 0.012, "In 5p": 0.25, "Ga 4s": 0.065, "Ga 4p": 0.26}}, "ground_state": {"method": "r²SCAN", "program": "our DFT code", "energy_above_hull_meV_per_atom": 30, "magnetic_order": "none"}, "notes_on_the_results": {"notes": ["Within 1.5 eV of the Fermi level the density of states, per eV and atom and averaged over about 0.1 eV, is highest (0.67) at +1.40 eV. Within 1.5 eV of the Fermi level it is lowest (0.19) at +0.65 eV."]}, "run_times": {"this_property": ["Our DFT code, r²SCAN single point with density of states, 2 runs (5 atoms, 8×8×8 k-mesh, 15×15×15 k-mesh for the density of states): 57 to 60 s each on 4 vCPUs (AMD EPYC).", "Of these, the runs added for the analysis of the shells (methods run: r²SCAN) used 4.0 vCPU-minutes.", "Of these, the runs added for the analysis of the Fermi level (methods run: r²SCAN) used 3.8 vCPU-minutes.", "A calculation may also rest on runs that weren't added for it."]}}